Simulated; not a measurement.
{"formula": "Zr12CuAl3", "space_group": "P4/mmm", "property": "electric field gradients and quadrupole couplings", "method": {"name": "r²SCAN", "program": "dft", "known_error": "In our tests on 74 crystals, 83 quadrupole couplings of various elements lay typically 10% from the measured ones, and within 25% four times in five, though small ones can be far off."}, "notes": ["The gradients are for atoms at rest. Vzz is the tensor's principal value of largest size. A coupling is the size of eQVzz/h, for the isotope's tabulated quadrupole moment Q (Stone, IAEA, INDC(NDS)-0833, 2021). A site's number counts its element's sites in the structure's order."], "caution": "Some of these results are doubtful; see the notes after them.", "structure": {"cell": {"a": 4.361, "c": 17.417}, "sites": [["Zr", "1a", 0, 0, 0], ["Zr", "1b", 0, 0, 0.5], ["Zr", "2g", 0, 0, 0.2476], ["Zr", "4i", 0, 0.5, 0.1226], ["Zr", "4i", 0, 0.5, 0.3743], ["Cu", "1c", 0.5, 0.5, 0], ["Al", "1d", 0.5, 0.5, 0.5], ["Al", "2h", 0.5, 0.5, 0.2468]], "relaxed_in": "r²SCAN", "starting_structure": "a guess, made by putting other elements into a known structure and scaling its cell"}, "values": {"sites": {"Zr1": {"Vzz_1e21_V_per_m2": 4.31, "asymmetry": 0.0, "isotope": "91Zr", "quadrupole_coupling_size_MHz": 18.3, "highest_NQR_line_MHz": 5.5}, "Zr2": {"Vzz_1e21_V_per_m2": 1.14, "asymmetry": 0.0, "isotope": "91Zr", "quadrupole_coupling_size_MHz": 4.83, "highest_NQR_line_MHz": 1.45}, "Zr3": {"Vzz_1e21_V_per_m2": 1.1, "asymmetry": 0.0, "isotope": "91Zr", "quadrupole_coupling_size_MHz": 4.68, "highest_NQR_line_MHz": 1.4}, "Zr4": {"Vzz_1e21_V_per_m2": 3.23, "asymmetry": 0.39, "isotope": "91Zr", "quadrupole_coupling_size_MHz": 13.7, "highest_NQR_line_MHz": 4.01}, "Zr5": {"Vzz_1e21_V_per_m2": 1.45, "asymmetry": 0.24, "isotope": "91Zr", "quadrupole_coupling_size_MHz": 6.17, "highest_NQR_line_MHz": 1.83}, "Cu": {"Vzz_1e21_V_per_m2": -0.5, "asymmetry": 0.0, "Vzz_axis": "along c", "isotope": "63Cu", "quadrupole_coupling_size_MHz": 2.65, "highest_NQR_line_MHz": 1.32}, "Al1": {"Vzz_1e21_V_per_m2": -0.06, "asymmetry": 0.0, "isotope": "27Al", "quadrupole_coupling_size_MHz": 0.208, "highest_NQR_line_MHz": 0.062}, "Al2": {"Vzz_1e21_V_per_m2": -0.09, "asymmetry": 0.0, "isotope": "27Al", "quadrupole_coupling_size_MHz": 0.324, "highest_NQR_line_MHz": 0.097}}}, "ground_state": {"method": "r²SCAN", "program": "dft", "energy_above_hull_meV_per_atom": 39, "magnetic_order": "none"}, "notes_on_the_results": {"notes": ["At Cu, a coarser mesh of k-points changes the gradient by 5%.", "By Löwdin's projections, Cu's d orbitals hold 9.65 electrons, and dxy + dx²−y² − (dxz + dyz)/2 − dz² is −0.01, with z along the axis of Vzz. These counts move charge from anions to cations, so they compare only between sites with like neighbours, and to about 0.03 electron. A positive imbalance makes Vzz more positive, but uneven p orbitals, which aren't counted, often outweigh it.", "At Zr1, Zr2, Zr3, Zr4, Zr5, Al1 and Al2, a coarser mesh of k-points may change the gradient by up to a quarter, or by 0.04 × 10²¹ V/m² where it is small."]}, "run_times": {"this_property": ["r²SCAN single point with electric field gradients (16 atoms, 576 k-points): 29 s on 16 vCPUs (Intel Xeon).", "r²SCAN single point with electric field gradients (16 atoms, 256 k-points): 54 s on 4 vCPUs (Intel Xeon).", "r²SCAN single point (16 atoms, 676 k-points): 33 s on 16 vCPUs (Intel Xeon).", "Together these used 20 vCPU-minutes."]}}